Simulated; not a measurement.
{"series": "Core levels after adsorption of compounds of Mo on aminated monoclinic HfO₂(001), with 3.8 bridging NH₂ and 3.8 bridging OH per nm²", "what_changes": "the ligands", "about": "These values are gathered from the members' own records, and the series may have further members that aren't given here. A pair of members is compared in the methods that have both. The methods disagree on it if two put it in opposite orders, each by more than any stated margin, and it's otherwise too close to tell if one is within that margin. Signs are counted likewise. A percentage is null where the mean size is within the margin. Agreement between methods doesn't show that they're right.", "quantities": [{"quantity": "shift from the substrate's own line, of a surface atom that the species has changed, in eV", "methods_and_checks": ["Plane-wave PAW DFT in VASP 6.6.1, as the difference of total energies with and without a core hole, corrected on a surface for the hole's periodic images. Each functional takes the same structure, which r²SCAN+rVV10 in our DFT code relaxed, mostly from a learned potential's proposal. Each element's binding energies are tied to one measured line, so the functionals' agreement on their size shows little, and it's their changes between members that test them. The runs have a frozen core, and on our test molecules r²SCAN's 2p shifts of Al, Si, P and S were on average 6 to 7% larger than all-electron PySCF's, by up to 0.6 eV, and some metals' were off by as large a share or more. A small shift whose initial- and final-state parts nearly cancel can be off by a larger one. A member with unlike atoms of an element gives the sort that its note names. Unless the quantity names an element, that atom can be of another element from one member to the next, as the one that binds comes first. Outside metals each face has its own zero, its vacuum level, so a change of binding energy between faces includes that of their potentials, and spectra wouldn't show it as it stands. Members can differ in their site and coverage, and their own records have the known errors."], "members": [{"member": "MoO2Cl2", "note": "4f7/2 of surface Hf bonded to 5 O and N, and to Cl of the species; its sort is unchecked against measurements", "r²SCAN": 0.04, "HSE06": 0.06, "PBEsol": 0.02}, {"member": "MoF6", "note": "4f7/2 of surface Hf bonded to 5 O and N, and to F of the species; its sort is unchecked against measurements", "r²SCAN": -0.13, "HSE06": -0.12, "PBEsol": -0.12}], "agreement": {"margin": 0.1, "all methods": {"on_each_member's_sign": {"agree": 1, "disagree": 0, "too_close_to_tell": 1}, "on_each_pair's_order": {"agree": 1, "disagree": 0}}, "HSE06 against r²SCAN": {"on_each_member's_sign": {"agree": 1, "disagree": 0, "too_close_to_tell": 1}, "on_each_pair's_order": {"agree": 1, "disagree": 0}, "mean_difference": 0.015, "mean_absolute_difference_as_percent_of_the_mean_size": null, "mean_absolute_difference_in_changes_between_members_as_percent_of_their_mean_size": 5.9}, "PBEsol against r²SCAN": {"on_each_member's_sign": {"agree": 1, "disagree": 0, "too_close_to_tell": 1}, "on_each_pair's_order": {"agree": 1, "disagree": 0}, "mean_difference": -0.005, "mean_absolute_difference_as_percent_of_the_mean_size": null, "mean_absolute_difference_in_changes_between_members_as_percent_of_their_mean_size": 17.6}}}]}